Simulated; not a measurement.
{"formula": "Ca3Ce2ThP6", "space_group": "C2/m", "property": "orbital make-up of the electronic states", "method": {"name": "r²SCAN+rVV10, with Löwdin's projections of the states", "program": "our DFT code", "known_error": "In our tests on 61 crystals, our DFT code and VASP agreed within 0.05 eV on a centre and 1 point on a share nine times in ten, but another choice of orbitals often changes a share by 10 to 60% of itself, and typically moves a centre by 0.1 eV, or by 0.3 for an early metal's d and 0.7 for a metal's p."}, "notes": ["Our DFT code projects the states on free atoms' orbitals, made orthogonal by Löwdin's method, and our own script averages over energy, so counts and shares are approximate.", "A shell's centre is the mean energy of the middle 80% of its filled states, over all its element's atoms, and its marks are the means around their 10% and 90% points. Its count includes its share of the bonds, so a formally empty shell has one too.", "The shares of the highest filled and the lowest empty state are means over any states that are degenerate with them. Those within 0.3 eV can differ, since a flatter band nearby can outweigh that state.", "In reality the 5f states of Th are much changed by spin–orbit coupling and by correlation, which are left out, so their figures are only a rough guide.", "The rest of the states lies in shells that aren't named, such as most elements' outer s, or in no orbital, as between the atoms. Most metals' empty p shells aren't projected on, so their neighbours' counts and shares take in part of that weight.", "The empty d shell of Ca is projected on for the shares, and not for the counts.", "The d shells of Ca, Ce and Th are wide enough to take in part of the neighbours' states, so their weight in the filled states can be too high.", "The f shell of Th is empty in the free atom, so its count is mixed in from other states, and its weight in the filled states depends much on the projection.", "These states are calculated without spin–orbit coupling, which would split Ce 4f, Th 5f and Th 6d.", "The remaining notes are on the crystal's structure and ground state.", "r²SCAN leaves the 4f electron of trivalent Ce at the Fermi level, which can make an insulator a metal. A partly filled 4f shell has several states in r²SCAN, and a calculation can end in one that is up to 0.1 eV per atom above the lowest."], "caution": "The crystal's structure or ground state is in some doubt; see the notes after the results.", "structure": {"cell": {"a": 7.185, "b": 12.444, "c": 7.074, "beta": 109.79}, "sites": [["Ca", "2a", 0, 0, 0], ["Ca", "4g", 0, 0.3335, 0], ["Ce", "4h", 0, 0.1667, 0.5], ["Th", "2d", 0, 0.5, 0.5], ["P", "4i", 0.241, 0, 0.7358], ["P", "8j", 0.2472, 0.3312, 0.735]], "relaxed_in": "r²SCAN+rVV10", "starting_structure": "a calculated one from the Alexandria database"}, "values": {"filled_shells": {"Ce 5d": {"electrons_per_atom": 2.3, "centre_eV": null, "lower_mark_eV": null, "upper_mark_eV": -0.8}, "Ce 4f": {"electrons_per_atom": 1.0, "centre_eV": -0.52, "lower_mark_eV": -1.5, "upper_mark_eV": -0.2}, "Th 6d": {"electrons_per_atom": 2.5, "centre_eV": null, "lower_mark_eV": null, "upper_mark_eV": -0.8}, "Th 5f": {"electrons_per_atom": 0.5, "centre_eV": -0.82, "lower_mark_eV": -4.2, "upper_mark_eV": -0.2}, "P 3p": {"electrons_per_atom": 4.1, "centre_eV": -1.26, "lower_mark_eV": -2.5, "upper_mark_eV": -0.4}}, "shares_within_0.3_eV_of_the_valence_band_top_percent": {"P 3p": 61, "Ce 4f": 22, "Ca 3d": 7, "Th 5f": 4, "Ce 5d": 2, "Th 6d": 1, "the rest": 2}, "shares_within_0.3_eV_of_the_conduction_band_bottom_percent": {"Ce 4f": 93, "Ca 3d": 2, "Ce 5d": 2, "Th 6d": 1, "P 3p": 1, "the rest": 1}, "shares_of_the_highest_filled_state_percent": {"P 3p": 53, "Ce 4f": 41, "Th 5f": 5, "the rest": 1}, "shares_of_the_lowest_empty_state_percent": {"Ce 4f": 84, "Th 6d": 5, "Ca 3d": 5, "Ce 5d": 4, "P 3p": 1, "the rest": 1}}, "ground_state": {"method": "r²SCAN+rVV10", "program": "our DFT code", "energy_above_hull_meV_per_atom": 1, "magnetic_order": "none"}, "notes_on_the_results": {"notes": ["Part of Ce 5d lies far down, among the s bands, which pull its lower mark down to −8.7 eV, and can pull its centre too, which comes out at −2.36 eV, so neither is given as a value.", "Part of Th 6d lies far down, among the s bands, which pull its lower mark down to −8.8 eV, and can pull its centre too, which comes out at −2.53 eV, so neither is given as a value.", "Energies are from the valence-band top, and states are counted down to −12 eV, or −17 for Ce 5d, Th 6d and P 3p. A shell may have gaps between its marks, so its centre is a mean and needn't be a level. Weight in a distant band can pull a mark far out, and the centre too.", "The remaining notes are on the crystal's structure and ground state.", "At its size, the gap in r²SCAN+rVV10 is typically 20 to 40% too narrow, by our tests, and can be under half the real one.", "Its Ce comes out tetravalent, with no moment, which is doubtful in a compound without N, O, F or Cl: in our tests Ce was trivalent in all 30 such compounds that had a gap and a measured structure, though most of their formulas ask for that. So the real crystal, if it exists, may have moments on Ce, and then a narrower gap or none, whatever the method's usual error."]}, "run_times": {"this_property": ["Our DFT code, r²SCAN+rVV10 single point with density of states, 2 runs (12 atoms, 5×5×5 k-mesh, 900-point k-mesh for the density of states): 78 s to 1.7 min each on 16 vCPUs (Intel Xeon).", "Of these, the runs added for the analysis of the shells (methods run: r²SCAN+rVV10) used 27 vCPU-minutes.", "Of these, the runs added for the analysis of the band edges (methods run: r²SCAN+rVV10) used 21 vCPU-minutes.", "A calculation may also rest on runs that weren't added for it."]}}